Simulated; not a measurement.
{"formula": "AuZn4", "space_group": "I4/m", "property": "Bader charges", "method": {"name": "r²SCAN, with Bader's analysis of the density", "program": "our DFT code", "known_error": "In our tests on over 100 crystals, our DFT code's and VASP's mean charges of an element differed by 0.01 e in the median, and by about 0.3 e at most, in perchlorates, where our DFT code's match a calculation with all the electrons."}, "notes": ["A Bader charge is not an oxidation state: in a salt it's usually smaller, and in an alloy it also counts how the atoms share the space.", "Our own script averages the atoms' charges, and gives any maximum of the density on a bond between two like atoms of a non-metal or metalloid to those atoms.", "Electrons between the atoms, as in an electride, count as an atom's unless the density has a maximum there.", "The values leave out spin–orbit coupling."], "values": {"mean_charges_e": {"Au": -0.92, "Zn": 0.23}, "mean_basin_volumes_Å3": {"Au": 20.9, "Zn": 13.1}}, "structure": {"cell": {"a": 6.182, "c": 3.83}, "sites": [["Au", "2a", 0, 0, 0], ["Zn", "8h", 0.1941, 0.4019, 0]], "relaxed_in": "r²SCAN", "starting_structure": "a calculated one from the Alexandria database"}, "ground_state": {"method": "r²SCAN", "program": "our DFT code", "energy_above_hull_meV_per_atom": 41, "magnetic_order": "none"}, "run_times": {"this_property": ["Our DFT code, r²SCAN single point with Bader charges (5 atoms, 1,215 k-points): 15 s on 4 vCPUs (AMD EPYC)."]}}